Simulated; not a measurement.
{"formula": "Ti2WC3", "space_group": "C2/m", "property": "orbital make-up of the electronic states", "method": {"name": "r²SCAN, with Löwdin's projections of the states", "program": "our DFT code", "known_error": "In our tests on 61 crystals, our DFT code and VASP agreed within 0.05 eV on a centre and 1 point on a share nine times in ten, but another choice of orbitals often changes a share by 10 to 60% of itself, and typically moves a centre by 0.1 eV, or by 0.3 for an early metal's d and 0.7 for a metal's p."}, "notes": ["Our DFT code projects the states on free atoms' orbitals, made orthogonal by Löwdin's method, and our own script averages over energy, so counts and shares are approximate.", "A shell's centre is the mean energy of the middle 80% of its filled states, over all its element's atoms, and its marks are the means around their 10% and 90% points. Its count includes its share of the bonds, so a formally empty shell has one too.", "Energies are from the Fermi level, and states are counted down to −17 eV. A shell may have gaps between its marks, so its centre is a mean and needn't be a level. Weight in a distant band can pull a mark far out, and the centre too.", "Densities of states are of both spins, and are converged to about 5%, except beside narrow peaks and in dips. Those at the Fermi level are averaged over about 0.1 eV, so beside a steep edge they take in its tail.", "The rest of the states lies in shells that aren't named, such as most elements' outer s, or in no orbital, as between the atoms. Most metals' empty p shells aren't projected on, so their neighbours' counts and shares take in part of that weight.", "These states are calculated without spin–orbit coupling, which would split W 5d."], "values": {"filled_shells": {"Ti 3d": {"electrons_per_atom": 2.7, "centre_eV": -3.97, "lower_mark_eV": null, "upper_mark_eV": -1.1}, "W 5d": {"electrons_per_atom": 4.6, "centre_eV": null, "lower_mark_eV": null, "upper_mark_eV": -1.2}, "C 2p": {"electrons_per_atom": 3.4, "centre_eV": -4.37, "lower_mark_eV": -6.5, "upper_mark_eV": -1.9}}, "states_at_the_fermi_level_per_eV_per_atom": 0.3, "mean_states_per_eV_per_atom_in_ranges_from_the_fermi_level": {"−1.5 to 0 eV": 0.23, "−0.3 to 0 eV": 0.27, "0 to 0.3 eV": 0.35, "0 to 1.5 eV": 0.44}, "shares_at_the_fermi_level_percent": {"Ti 3d": 39, "W 5d": 31, "C 2p": 25, "the rest": 4}, "states_at_the_fermi_level_per_eV_per_atom_of_its_element": {"Ti 3d": 0.36, "W 5d": 0.56, "C 2p": 0.15}}, "structure": {"cell": {"a": 5.295, "b": 9.168, "c": 5.313, "beta": 109.39}, "sites": [["Ti", "2a", 0, 0, 0], ["Ti", "2d", 0, 0.5, 0.5], ["Ti", "4g", 0, 0.3354, 0], ["W", "4h", 0, 0.1665, 0.5], ["C", "4i", 0.2506, 0, 0.7474], ["C", "8j", 0.2492, 0.3339, 0.7501]], "relaxed_in": "r²SCAN", "starting_structure": "a calculated one, made by putting other elements into a structure from the Materials Project or the Crystallography Open Database and relaxing it with the learned potential PET-OMat"}, "ground_state": {"method": "r²SCAN", "program": "our DFT code", "energy_above_hull_meV_per_atom": 41, "magnetic_order": "none"}, "notes_on_the_results": {"notes": ["Part of W 5d lies far down, among the s bands, which pull its lower mark down to −10.7 eV, and can pull its centre too, which comes out at −5.06 eV, so neither is given as a value.", "Part of Ti 3d lies far down, among the s bands, which pull its lower mark down to −9.2 eV, so that isn't given as a value.", "Within 1.5 eV of the Fermi level the density of states, per eV and atom and averaged over about 0.1 eV, is highest (0.66) at the upper end of that range. Within 1.5 eV of the Fermi level it is lowest (0.13) at the lower end of that range.", "The remaining notes are on the crystal's structure and ground state.", "The crystal lies 41 meV per atom above another structure of this formula, one from our own calculations in space group P6_3/mmc."]}, "run_times": {"this_property": ["Our DFT code, r²SCAN single point with density of states (12 atoms, 448 k-points, 2,925-point k-mesh for the density of states): 41 s on 16 vCPUs (AMD EPYC)."]}}